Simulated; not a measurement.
{"formula": "WMoSe3S", "space_group": "P-6m2", "property": "relaxed structure and formation energy", "method": {"name": "r²SCAN+rVV10", "program": "our DFT code", "known_error": "On layered crystals in our tests, it missed measured formation enthalpies by 0.08 eV per atom and volumes by 1.9% on average. Its competing phases and elements may have used any of our builds. Put on one zero, their energies agreed within 0.13 meV per atom in nine of ten, but about one magnetic run in fifty ended in another state."}, "notes": ["The values with spin–orbit coupling rest on a further run, with no atom moved. All the others leave it out. In our tests on six compounds, our DFT code and VASP differed by 0.01 eV per atom on average in the coupling's effect on the formation energy.", "The hull is built from a list of measured and predicted phases of these elements, in the same method. Most of those were relaxed by a learned potential and then loosely by DFT, which in a few left the potential's cell as it was.", "In our tests the cohesive energies of 22 transition metals missed by 0.4 eV per atom on average, and a compound carries its elements' errors in proportion.", "A label such as W1 counts that element's sites, in the structure's order.", "The formation energy is relative to bcc W, bcc Mo, trigonal Se and orthorhombic S₈."], "caution": "Some of these results are doubtful; see the notes after them.", "structure": {"cell": {"a": 3.267, "c": 25.942}, "sites": [["W", "1a", 0, 0, 0], ["W", "1b", 0, 0, 0.5], ["Mo", "2h", "1/3", "2/3", 0.2458], ["Se", "2g", 0, 0, 0.1814], ["Se", "2g", 0, 0, 0.3102], ["Se", "2h", "1/3", "2/3", 0.4353], ["S", "2h", "1/3", "2/3", 0.059]], "relaxed_in": "r²SCAN+rVV10", "before_relaxation": {"source": "a calculated one from the Alexandria database", "space_group": "P3m1", "cell": {"a": 3.288, "c": 29.704}, "sites": [["W", "1a", 0, 0, 0], ["W", "1a", 0, 0, 0.4994], ["Mo", "1b", "1/3", "2/3", 0.2476], ["Mo", "1b", "1/3", "2/3", 0.7489], ["Se", "1a", 0, 0, 0.1908], ["Se", "1a", 0, 0, 0.3044], ["Se", "1a", 0, 0, 0.6921], ["Se", "1a", 0, 0, 0.8057], ["Se", "1b", "1/3", "2/3", 0.4423], ["Se", "1b", "1/3", "2/3", 0.5565], ["S", "1b", "1/3", "2/3", 0.0518], ["S", "1b", "1/3", "2/3", 0.9482]]}}, "values": {"formation_energy_eV_per_atom": -0.75, "energy_above_hull_meV_per_atom": 11, "cohesive_energy_eV_per_atom": 5.01, "band_gap_eV": 0.68, "gap_is_direct": false, "least_direct_gap_eV": 0.84, "density_g_per_cm3": 7.6, "volume_Å3_per_atom": 19.98, "magnetic_order": "none", "formation_energy_with_spin_orbit_eV_per_atom": -0.736, "band_gap_with_spin_orbit_eV": 0.6, "least_direct_gap_with_spin_orbit_eV": 0.6, "dimensions_of_bonding": 2, "is_polar": false, "nearest_neighbours_Å": {"W–S": 2.43, "Mo–Se": 2.52, "W–Se": 2.52}, "neighbours": {"W1": "6 S at 2.43 Å and 6 W at 3.27 Å [WS₆ trigonal prism]", "W2": "6 Se at 2.52 Å and 6 W at 3.27 Å [WSe₆ trigonal prism]", "Mo": "6 Se at 2.52 Å and 6 Mo at 3.27 Å [MoSe₆ trigonal prism]", "Se1 and Se2": "3 Mo at 2.52 Å", "Se3": "3 W at 2.52 Å", "S": "3 W at 2.43 Å"}, "lowest_mixture_of_other_formulas": [{"formula": "MoSe2", "space_group": "R3m", "share_of_atoms": 0.375, "formation_energy_eV_per_atom": -0.754, "structure_is_from": "the Materials Project"}, {"formula": "W2MoSe6", "space_group": "Cmcm", "share_of_atoms": 0.375, "formation_energy_eV_per_atom": -0.663, "structure_is_from": "our own calculations"}, {"formula": "WS2", "space_group": "P6_3/mmc", "share_of_atoms": 0.25, "formation_energy_eV_per_atom": -0.916, "structure_is_from": "the Materials Project"}], "energy_above_that_mixture_meV_per_atom": 11}, "notes_on_the_results": {"notes": ["DFT reaches this structure both by itself and after a learned potential has taken the relaxation's first steps. No distortion of lower symmetry was looked for, except any that an order of spins or orbitals brings, so the crystal may be unstable against one.", "With a gap as narrow as this crystal's, r²SCAN+rVV10 can put the wrong valley lowest, as it does in Ge.", "The crystal's relaxation began in space group P3m1 with 12 atoms in the primitive cell, and ended within 0.03 Å of the higher symmetry of space group P-6m2.", "Through its 6 S, W1 shares edges with 6 W. Through its 6 Se, W2 shares edges with 6 W. Through its 6 Se, Mo shares edges with 6 Mo.", "The strongest bonds, judged by their lengths, form layers, and the shortest contact between those is Se–S at 3.69 Å.", "Another structure of this formula, one from the Materials Project in space group P3m1, lies 19 meV per atom above the crystal.", "No moments survive from a start with parallel spins.", "The band gap is indirect, from Γ to K. The least direct gap lies at K.", "At its size, the gap in r²SCAN+rVV10 is typically 20 to 40% too narrow, by our tests, and can be under half the real one."]}, "run_times": {"relaxation_and_ground_state": ["The learned potential PET-MAD, first guess at the structure, which DFT may not use (12 atoms): 13 s on 4 vCPUs (AMD EPYC).", "Our DFT code, r²SCAN+rVV10 single point, 3 runs (12 atoms): from 17 s (64 k-points) to 24 s (49 k-points, spin-polarised) on 4 vCPUs (AMD EPYC), summing to 64 s.", "Our DFT code, r²SCAN+rVV10 relaxation, 4 runs (12 atoms): from 21 s (49 k-points, 2 steps) to 33 s (49 k-points, 8 steps) on 4 vCPUs (AMD EPYC), summing to 1.7 min.", "Our DFT code, r²SCAN+rVV10 relaxation (12 atoms, 288 k-points, 2 steps): 11 s on 16 vCPUs (AMD EPYC).", "Our DFT code, r²SCAN+rVV10 single point with band energies (12 atoms, 200 k-points, bands at 79 k-points): 17 s on 16 vCPUs (AMD EPYC).", "Our DFT code, r²SCAN+rVV10 single point with band energies (12 atoms, 200 k-points, bands at 25 k-points): 35 s on 4 vCPUs (AMD EPYC).", "Our DFT code, r²SCAN+rVV10+SOC single point with band energies (12 atoms, 64 k-points, bands at 9 k-points): 18 s on 16 vCPUs (AMD EPYC).", "Together these used 27 vCPU-minutes."]}}